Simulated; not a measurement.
{"formula": "Hf4CuGe4", "space_group": "C2/m", "property": "relaxed structure and formation energy", "method": {"name": "r²SCAN", "program": "dft", "known_error": "On alloys and other crystals with few anions or none in our tests, it missed measured formation enthalpies by 0.05 eV per atom and volumes by 1.5% on average. Its competing phases and elements may have used any of our builds. Put on one zero, their energies agreed within 0.13 meV per atom in nine of ten, but about one magnetic run in fifty ended in another state."}, "notes": ["A learned potential took the relaxation's first steps, and DFT finished it. No distortion of lower symmetry was looked for, except any that an order of spins or orbitals brings, so the crystal may be unstable against one.", "The values with spin–orbit coupling rest on a further run, with no atom moved. All the others leave it out.", "The hull is built from a list of measured and predicted phases of these elements, in the same method. Most of those were relaxed by a learned potential and then loosely by DFT, which in a few left the potential's cell as it was.", "In our tests the cohesive energies of 22 transition metals missed by 0.4 eV per atom on average, and a compound carries its elements' errors in proportion.", "The states at the Fermi level are averaged over about 0.1 eV.", "A label such as Hf1 counts that element's sites, in the structure's order.", "The formation energy is relative to hcp Hf, fcc Cu and diamond Ge.", "Our list of phases has no other structure of this formula, so none was compared."], "values": {"formation_energy_eV_per_atom": -0.626, "energy_above_hull_meV_per_atom": 19, "cohesive_energy_eV_per_atom": 5.61, "band_gap_eV": 0.0, "states_at_fermi_level_per_eV_per_atom": 0.36, "unenhanced_sommerfeld_coefficient_mJ_per_K2_per_mol_of_atoms": 0.85, "density_g_per_cm3": 11.34, "volume_Å3_per_atom": 17.38, "magnetic_order": "none", "formation_energy_with_spin_orbit_eV_per_atom": -0.626, "band_gap_with_spin_orbit_eV": 0.0, "states_at_fermi_level_with_spin_orbit_per_eV_per_atom": 0.37, "dimensions_of_bonding": 3, "is_polar": false, "nearest_neighbours_Å": {"Cu–Ge": 2.43, "Ge–Ge": 2.57, "Hf–Ge": 2.65}, "neighbours": {"Hf1": "7 Ge at 2.65 to 2.97 Å, 1 Cu at 3.18 Å and 6 Hf at 3.32 to 3.51 Å", "Hf2": "6 Ge at 2.76 to 2.84 Å, 3 Cu (2 at 3.05 and 1 at 3.20 Å) and 5 Hf (1 at 3.32, 2 at 3.34 and 2 at 3.45 Å)", "Cu": "4 Ge at 2.43 Å and 8 Hf (4 at 3.05, 2 at 3.18 and 2 at 3.20 Å) [distorted icosahedron]", "Ge1": "2 Ge at 2.57 and 2.58 Å and 7 Hf (1 at 2.65, 4 at 2.76 and 2 at 2.97 Å)", "Ge2": "2 Cu at 2.43 Å, 1 Ge at 2.57 Å and 6 Hf at 2.78 to 2.84 Å"}, "shortest_distances_of_other_pairs_Å": {"Cu–Cu": 3.8}, "lowest_mixture_of_other_formulas": [{"formula": "Hf5Ge4", "space_group": "Pnma", "share_of_atoms": 0.545, "formation_energy_eV_per_atom": -0.763, "structure_is_from": "the Materials Project"}, {"formula": "HfCuGe", "space_group": "I4/mmm", "share_of_atoms": 0.242, "formation_energy_eV_per_atom": -0.549, "structure_is_from": "the Materials Project"}, {"formula": "Hf2CuGe4", "space_group": "Cmcm", "share_of_atoms": 0.212, "formation_energy_eV_per_atom": -0.449, "structure_is_from": "the Materials Project"}], "energy_above_that_mixture_meV_per_atom": 19}, "structure": {"cell": {"a": 9.851, "b": 3.803, "c": 8.926, "beta": 110.64}, "sites": [["Hf", "4i", 0.1023, 0, 0.3797], ["Hf", "4i", 0.2477, 0, 0.8455], ["Cu", "2a", 0, 0, 0], ["Ge", "4i", 0.3738, 0, 0.388], ["Ge", "4i", 0.4625, 0, 0.1498]], "relaxed_in": "r²SCAN", "before_relaxation": {"source": "a calculated one, made by putting other elements into a structure from the Materials Project or the Crystallography Open Database and relaxing it with the learned potential PET-OMat", "space_group": "C2/m", "cell": {"a": 9.883, "b": 3.828, "c": 8.951, "beta": 110.04}, "sites": [["Hf", "4i", 0.0975, 0, 0.3789], ["Hf", "4i", 0.2502, 0, 0.8465], ["Cu", "2a", 0, 0, 0], ["Ge", "4i", 0.3703, 0, 0.3888], ["Ge", "4i", 0.4608, 0, 0.1501]]}}, "notes_on_the_results": {"notes": ["The relaxed crystal is itself among the listed phases, one built by analogy with a form of Hf₄CuSi₄.", "No lower state came from starting with parallel spins."]}, "run_times": {"relaxation_and_ground_state": ["The learned potential PET-MAD, first guess at the structure, which DFT may not use (9 atoms): 10 s on 4 vCPUs (Intel Xeon).", "r²SCAN single point, 2 runs (9 atoms): 14 s (72 k-points, spin-polarised) and 18 s (240 k-points, light settings) on 4 vCPUs (Intel Xeon).", "r²SCAN single point, 3 runs (9 atoms): from 10 s (240 k-points, spin-polarised, light settings) to 21 s (675 k-points) on 16 vCPUs (Intel Xeon), summing to 42 s.", "r²SCAN relaxation, 2 runs (9 atoms): 13 s (240 k-points, 6 steps) and 30 s (675 k-points, 4 steps) on 16 vCPUs (Intel Xeon).", "r²SCAN single point with band energies (9 atoms, 288 k-points, bands at 420 k-points): 24 s on 16 vCPUs (Intel Xeon).", "r²SCAN single point with density of states (9 atoms, 144 k-points, 1,152-point k-mesh for the density of states): 26 s on 16 vCPUs (Intel Xeon).", "r²SCAN+SOC single point with density of states (9 atoms, 144 k-points, 1,152-point k-mesh for the density of states): 54 s on 16 vCPUs (AMD EPYC).", "Together these used 53 vCPU-minutes."]}}